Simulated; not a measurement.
{"series": "As on B's site in different crystals, at a charge of 0, as a scatterer of heat", "what_changes": "the host, in order of its own conductivity", "about": "These values are gathered from the members' own records, and the series may have further members that aren't given here. A pair of members is compared in the methods that have both. The methods disagree on it if two put it in opposite orders, each by more than any stated margin, and it's otherwise too close to tell if one is within that margin. Signs are counted likewise. A percentage is null where the mean size is within the margin. Agreement between methods doesn't show that they're right.", "quantities": [{"quantity": "the thermal resistivity that 1e20 defects per cm³ add at 300 K, in m K/kW", "methods_and_checks": ["Each value is from VASP's force constants in that method, our T-matrix for one defect, and phono3py's Boltzmann equation, with our own sum over the three lowest branches. HSE06 and PBEsol take part of their force constants from r²SCAN, so the three aren't independent. Scattering by free carriers is left out, and for dopants that give them the measured added resistivity is typically four times r²SCAN's. For other impurities r²SCAN's is typically off by a factor of 1.6, either way. Both missed our pass mark of 1.5. Defects nearly always lower the conductivity, so the tally of signs says little here."], "members": [{"member": "BP", "note": "It's rough in every method, for a reason that its own record gives.", "r²SCAN": 5.55, "HSE06": 5.18, "PBEsol": 5.28}, {"member": "cubic BN", "r²SCAN": 2.93, "HSE06": 2.61, "PBEsol": 2.7}], "agreement": {"all methods": {"on_each_member's_sign": {"agree": 2, "disagree": 0}, "on_each_pair's_order": {"agree": 1, "disagree": 0}}, "HSE06 against r²SCAN": {"on_each_member's_sign": {"agree": 2, "disagree": 0}, "on_each_pair's_order": {"agree": 1, "disagree": 0}, "mean_difference": -0.345, "mean_absolute_difference_as_percent_of_the_mean_size": 8.1, "mean_absolute_difference_in_changes_between_members_as_percent_of_their_mean_size": 1.9}, "PBEsol against r²SCAN": {"on_each_member's_sign": {"agree": 2, "disagree": 0}, "on_each_pair's_order": {"agree": 1, "disagree": 0}, "mean_difference": -0.25, "mean_absolute_difference_as_percent_of_the_mean_size": 5.9, "mean_absolute_difference_in_changes_between_members_as_percent_of_their_mean_size": 1.5}}}, {"quantity": "the fall in the conductivity, as a mean over directions, at 300 K with 1e20 defects per cm³, in per cent", "methods_and_checks": ["Each value is from VASP's force constants in that method, our T-matrix for one defect, and phono3py's Boltzmann equation, with our own sum over the three lowest branches. HSE06 and PBEsol take part of their force constants from r²SCAN, so the three aren't independent. Scattering by free carriers is left out, and for dopants that give them the measured added resistivity is typically four times r²SCAN's. For other impurities r²SCAN's is typically off by a factor of 1.6, either way. Both missed our pass mark of 1.5. Defects nearly always lower the conductivity, so the tally of signs says little here."], "members": [{"member": "BP", "note": "It's rough in every method, for a reason that its own record gives.", "r²SCAN": 71.5, "HSE06": 72.6, "PBEsol": 71.5}, {"member": "cubic BN", "r²SCAN": 69.8, "HSE06": 69.7, "PBEsol": 69.5}], "agreement": {"margin": 1.0, "all methods": {"on_each_member's_sign": {"agree": 2, "disagree": 0}, "on_each_pair's_order": {"agree": 1, "disagree": 0}}, "HSE06 against r²SCAN": {"on_each_member's_sign": {"agree": 2, "disagree": 0}, "on_each_pair's_order": {"agree": 1, "disagree": 0}, "mean_difference": 0.5, "mean_absolute_difference_as_percent_of_the_mean_size": 0.8, "mean_absolute_difference_in_changes_between_members_as_percent_of_their_mean_size": 70.6}, "PBEsol against r²SCAN": {"on_each_member's_sign": {"agree": 2, "disagree": 0}, "on_each_pair's_order": {"agree": 1, "disagree": 0}, "mean_difference": -0.15, "mean_absolute_difference_as_percent_of_the_mean_size": 0.2, "mean_absolute_difference_in_changes_between_members_as_percent_of_their_mean_size": 17.6}}}, {"quantity": "the guest's mean stiffness against being moved alone, as a change in per cent from that of the atom that it replaces", "methods_and_checks": ["Each value is from VASP's force constants in that method, our T-matrix for one defect, and phono3py's Boltzmann equation, with our own sum over the three lowest branches. HSE06 and PBEsol take part of their force constants from r²SCAN, so the three aren't independent. Scattering by free carriers is left out, and for dopants that give them the measured added resistivity is typically four times r²SCAN's. For other impurities r²SCAN's is typically off by a factor of 1.6, either way. Both missed our pass mark of 1.5."], "members": [{"member": "BP", "note": "It's rough in every method, for a reason that its own record gives.", "r²SCAN": -7.0, "HSE06": -7.0, "PBEsol": -8.0}, {"member": "cubic BN", "r²SCAN": 13.0, "HSE06": 13.0, "PBEsol": 9.0}], "agreement": {"margin": 2.0, "all methods": {"on_each_member's_sign": {"agree": 2, "disagree": 0}, "on_each_pair's_order": {"agree": 1, "disagree": 0}}, "HSE06 against r²SCAN": {"on_each_member's_sign": {"agree": 2, "disagree": 0}, "on_each_pair's_order": {"agree": 1, "disagree": 0}, "mean_difference": 0.0, "mean_absolute_difference_as_percent_of_the_mean_size": 0.0, "mean_absolute_difference_in_changes_between_members_as_percent_of_their_mean_size": 0.0}, "PBEsol against r²SCAN": {"on_each_member's_sign": {"agree": 2, "disagree": 0}, "on_each_pair's_order": {"agree": 1, "disagree": 0}, "mean_difference": -2.5, "mean_absolute_difference_as_percent_of_the_mean_size": 25.0, "mean_absolute_difference_in_changes_between_members_as_percent_of_their_mean_size": 15.0}}}]}